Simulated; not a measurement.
{"material": "amorphous Ta₃₃Nb₃₀Ti₂₅Ga₁₂ oxide", "nominal_atomic_percent": {"Ga": 3.69, "Nb": 9.22, "O": 69.28, "Ta": 10.14, "Ti": 7.68}, "how_its_cells_were_made": "The learned potential PET-MAD-S 1.6 cooled 6 melts of about 100 atoms (starting temperature 4000 to 4400 K) at 88 to 96 K/ps, with its pressure corrected to DFT's, to 45% of their starting temperature, and then to 300 K in a few ps. VASP, in r²SCAN+rVV10 without spin, then relaxed each glass's atoms and volume at 0 K. Springs kept the hot anions from pairing. So fast a quench leaves more disorder than a real glass has, and the composition may really crystallise or unmix.", "cell": "Number 6 of 6. One cell's values scatter about the glass's.", "atoms_in_the_cell": {"Ga": 3, "Nb": 9, "O": 68, "Ta": 10, "Ti": 8}, "structure": {"method": "A learned potential's quench, last relaxed in r²SCAN+rVV10 by our DFT code.", "cubic_cell_side_angstrom": 11.016, "positions_angstrom": {"Ga": [[9.01, 10.54, 0.14], [7.04, 0.06, 8.59], [4.03, 8.02, 7.12]], "Nb": [[7.91, 2.72, 10.24], [1.82, 2.05, 7.15], [7.02, 8.19, 1.78], [10.8, 6.98, 2.83], [2.54, 3.62, 2.55], [5.09, 3.68, 4.76], [7.21, 9.04, 5.75], [2.91, 4.82, 8.22], [10.64, 2.94, 4.49]], "O": [[4.25, 8.69, 8.8], [5.54, 4.7, 10.93], [9.95, 6.35, 4.35], [1.44, 3.06, 4.11], [4.49, 2.91, 1.87], [8.42, 4.9, 10.35], [3.05, 0.78, 6.65], [6.21, 2.48, 6.17], [0.1, 4.98, 10.95], [7.22, 9.57, 7.47], [5.5, 5.01, 6.08], [8.16, 0.83, 10.09], [6.87, 3.07, 8.74], [8.64, 10.2, 5.27], [9.68, 5.99, 1.71], [8.13, 7.3, 6.1], [10.05, 5.78, 8.2], [8.08, 4.84, 6.6], [2.88, 3.59, 6.68], [5.68, 9.55, 1.48], [1.46, 10.11, 2.35], [0.91, 7.48, 1.07], [5.47, 0.67, 7.84], [10.73, 10.53, 7.22], [3.36, 6.88, 1.24], [1.09, 3.83, 8.39], [8.27, 0.95, 7.37], [3.61, 6.27, 7.39], [6.89, 8.76, 3.61], [4.32, 2.0, 4.68], [9.27, 3.07, 8.48], [6.09, 2.17, 0.1], [2.74, 8.78, 6.12], [2.17, 5.97, 9.62], [1.54, 7.52, 3.53], [5.94, 7.69, 10.89], [7.91, 3.29, 1.23], [9.9, 2.93, 10.8], [7.17, 6.36, 1.46], [3.99, 3.71, 9.18], [3.26, 9.53, 0.56], [8.27, 8.98, 0.77], [6.54, 6.25, 8.65], [3.7, 4.54, 3.77], [1.3, 5.08, 2.28], [2.84, 4.16, 0.59], [0.31, 1.78, 6.16], [1.18, 1.27, 8.72], [4.01, 8.82, 3.34], [10.0, 3.57, 2.87], [9.83, 0.12, 1.61], [6.45, 3.65, 3.52], [0.43, 9.82, 4.85], [1.14, 10.88, 10.91], [3.51, 1.36, 10.79], [1.82, 1.96, 1.84], [6.5, 0.84, 2.75], [9.86, 9.9, 9.7], [3.83, 0.3, 2.5], [6.08, 10.41, 10.05], [8.98, 2.42, 5.6], [5.62, 10.47, 5.2], [9.97, 8.68, 2.88], [10.66, 4.42, 5.78], [10.29, 1.0, 4.08], [1.45, 9.14, 8.44], [5.66, 7.76, 6.25], [0.03, 7.44, 6.49]], "Ta": [[10.77, 10.42, 3.08], [4.83, 9.18, 10.47], [9.73, 5.98, 6.26], [6.77, 5.9, 10.56], [0.94, 9.04, 6.47], [10.47, 4.29, 9.24], [1.86, 5.88, 0.45], [0.51, 10.53, 9.2], [5.23, 10.42, 3.18], [2.61, 8.36, 2.2]], "Ti": [[4.36, 2.95, 10.91], [4.92, 0.94, 6.22], [6.32, 2.48, 2.03], [9.58, 0.57, 6.09], [2.49, 0.48, 1.02], [7.8, 2.88, 7.03], [9.6, 4.22, 1.19], [6.62, 6.16, 6.85]]}}, "density": {"method": "The volume that VASP's r²SCAN+rVV10 gave after the learned potential's quench.", "known_error": "It was 4% from the measured density (root mean square) in 45 oxide glasses and dense films.", "g_per_cm3": 5.37}, "thermal_conductivity": {"method": "Calculated by the harmonic theory of Allen and Feldman, in r²SCAN+rVV10 without spin, by our plane-wave PAW DFT code. That relaxed the cell's atoms again at its volume, to 0.003 eV/Å, and found its force constants by perturbation theory, at 500 eV and Γ. They were interpolated to 4×4×4 wavevectors, with the long-ranged forces of the Born charges. A mode's diffusivity sums its couplings to the others by the heat flux, and we gave that sum's delta function a Gaussian's standard deviation of 1.1 meV, which is four spacings of the lower half of the modes. The modes have Bose–Einstein statistics, and the structure is frozen at every temperature. Anharmonicity, the long free paths of sound waves, any electrons' heat and a film's interfaces are left out.", "known_error": "It usually reads low, and it failed its check on films. For about 55 bulk oxide glasses at room temperature, it gave a median 0.8 of the measured value, and 0.65 to 1.1 for eight in ten. About a quarter of those were measured as diffusivities, which we multiplied by our own heat capacities. For 19 oxide and nitride films the median was 0.8 too, but that range was 0.5 to 1.6, and it predicted the changes between one laboratory's films no better than assuming none. In–Zn and In–Ga–Zn oxides read 0.45 to 0.75, and no oxide of Hf or Zr could be checked. Other temperatures are nearly unchecked, and the cold values can be much lower still, as Si₃N₄'s was at 100 K.", "at_300_k_w_per_m_k": 0.778, "along_x_y_and_z_at_300_k_w_per_m_k": [0.701, 0.843, 0.79], "by_temperature_w_per_m_k": {"100 K": 0.397, "150 K": 0.54, "200 K": 0.643, "250 K": 0.72, "300 K": 0.778, "400 K": 0.855, "500 K": 0.9, "600 K": 0.928}}, "dielectric_response": {"method": "Perturbation theory in r²SCAN+rVV10 by our DFT code, on a shifted 2×2×2 mesh, with the ions' part from the harmonic modes at Γ. One soft mode can dominate that part in a cell.", "known_error": "These weren't themselves checked against measurements. In 356 oxide cells both constants were a median 2% above those of a method in VASP, whose static constant erred by about 25% against measured oxides. That one was 1.6 to 1.8 times too high for five of nine films with much La or Zr, and only 0.4 to 0.6 of the four highest measured constants, those of Nb₂O₅, SrTa₂O₆, LaLuO₃ and a bismuth borate.", "electronic_dielectric_constant": 4.44, "static_dielectric_constant": 19.3, "mean_born_charges_e": {"Ga": 3.73, "Nb": 6.02, "O": -2.46, "Ta": 5.98, "Ti": 5.26}}, "run_times": ["r²SCAN+rVV10 relaxation, perturbation theory with a field and Allen–Feldman sums in our DFT code (98 atoms): 592 s on 16 vCPUs (AMD EPYC)."]}